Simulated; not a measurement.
{"formula": "Ce2Te5", "space_group": "Cmcm", "property": "Bader charges", "method": {"name": "r²SCAN+rVV10, with Bader's analysis of the density", "program": "our DFT code", "known_error": "In our tests on over 100 crystals, our DFT code's and VASP's mean charges of an element differed by 0.01 e in the median, and by about 0.3 e at most, in perchlorates, where our DFT code's match a calculation with all the electrons."}, "notes": ["Sites are numbered by element in the order of the structure's list, and are given only where an element's atoms differ by 0.05 e or more.", "A Bader charge is not an oxidation state: in a salt it's usually smaller, and in an alloy it also counts how the atoms share the space.", "Our own script averages the atoms' charges, and gives any maximum of the density on a bond between two like atoms of a non-metal or metalloid to those atoms.", "Electrons between the atoms, as in an electride, count as an atom's unless the density has a maximum there.", "The values leave out spin–orbit coupling.", "The remaining notes are on the crystal's structure and ground state.", "r²SCAN leaves the 4f electron of trivalent Ce at the Fermi level, which can make an insulator a metal. A partly filled 4f shell has several states in r²SCAN, and a calculation can end in one that is up to 0.1 eV per atom above the lowest.", "r²SCAN+rVV10 can give a metal moments that are too large, or that the real one lacks, and can choose the wrong order."], "caution": "The crystal's structure or ground state is in some doubt; see the notes after the results.", "values": {"mean_charges_e": {"Ce": 1.65, "Te": -0.66}, "charges_of_unlike_sites_e": {"Te1": -1.1, "Te2": -1.1, "Te3": -0.3, "Te4": -0.51, "Te5": -0.29}, "mean_basin_volumes_Å3": {"Ce": 21.5, "Te": 35.2}}, "structure": {"cell": {"a": 4.444, "b": 44.371, "c": 4.444}, "sites": [["Ce", "4c", 0, 0.0986, 0.25], ["Ce", "4c", 0, 0.3073, 0.25], ["Te", "4c", 0, 0.1737, 0.25], ["Te", "4c", 0, 0.3806, 0.25], ["Te", "4c", 0, 0.542, 0.25], ["Te", "4c", 0, 0.75, 0.25], ["Te", "4c", 0, 0.9581, 0.25]], "relaxed_in": "r²SCAN+rVV10", "starting_structure": "a calculated one from the Materials Project"}, "ground_state": {"method": "r²SCAN+rVV10", "program": "our DFT code", "energy_above_hull_meV_per_atom": 2, "magnetic_order": "ferromagnetic", "kind_of_order_is_decided_in_this_method": false}, "notes_on_the_results": {"notes": ["The remaining notes are on the crystal's structure and ground state.", "The magnetic order is undecided, since the lowest states are too close to rank with confidence."]}, "run_times": {"this_property": ["Our DFT code, r²SCAN+rVV10 single point with Bader charges (28 atoms, 112 k-points, spin-polarised): 40 min on 16 vCPUs (AMD EPYC)."]}}